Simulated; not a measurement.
{"formula": "YC2", "space_group": "I4/mmm", "property": "core-level binding energy in X-ray photoemission", "of": {"line": "C 1s"}, "method": {"name": "HSE06 without the valence electrons' spin–orbit coupling, with a core electron lifted to the Fermi level on one atom in a supercell of 48 atoms, and the valence electrons relaxed (ΔSCF)", "program": "dft", "known_error": "In our tests without moments, this calculation in HSE06 missed 25 measured lines of B to Ti by 0.45 eV on average, mostly on the low side."}, "notes": ["The energies are the calculation's own, with no measured line to set their scale. In the supercell, the DFT code's search for a lower state of the electrons was off. Satellites, vibrations and surfaces are left out.", "The remaining notes are on the crystal's structure and ground state.", "A real form can lie above another if it is made at high pressure or temperature. DFT can also misrank two forms, as r²SCAN puts rutile above anatase, and hcp Co above bcc."], "caution": "The crystal's structure or ground state is in some doubt; see the notes after the results.", "values": {"binding_energy_from_the_fermi_level_eV": 282.74, "counted_from": "the Fermi level"}, "structure": {"cell": {"a": 3.676, "c": 6.186}, "sites": [["Y", "2a", 0, 0, 0], ["C", "4e", 0, 0, 0.3955]], "relaxed_in": "r²SCAN", "starting_structure": "a measured one from the Crystallography Open Database"}, "ground_state": {"method": "r²SCAN", "program": "dft", "energy_above_hull_meV_per_atom": 53, "magnetic_order": "none"}, "notes_on_the_results": {"notes": ["The same calculation in plain r²SCAN gives 282.94 eV. Part of that difference is the core's own, and alike in all of the element's crystals.", "The remaining notes are on the crystal's structure and ground state.", "Another structure of this formula, one from OQMD in space group C2/m, lies 20 meV per atom below the crystal."]}, "run_times": {"this_property": ["HSE06 single point (3 atoms, 720 k-points): 77 s on 16 vCPUs (AMD EPYC).", "HSE06 ΔSCF core-level binding energy from a ground state and a spin-polarised core-hole run (48 atoms, 45 k-points): 9.3 min on 32 vCPUs (AMD EPYC).", "r²SCAN single point (3 atoms, 720 k-points): 9 s on 4 vCPUs (Intel Xeon).", "r²SCAN ΔSCF core-level binding energy from a ground state and a spin-polarised core-hole run (48 atoms, 45 k-points): 34 s on 16 vCPUs (AMD EPYC).", "Together these used 5.5 vCPU-hours."]}}